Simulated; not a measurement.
{"material": "amorphous Zr₀.₇P₀.₃O₁.₃₁N₀.₅₆ on monolayer WSe₂", "family": "amorphous insulators on monolayer channels", "design": {"channel": "WSe2", "host": "Zr", "guest": "P", "share": 0.3, "nitrogen": 0.3}, "what": "one periodic stack of amorphous Zr₀.₇P₀.₃O₁.₃₁N₀.₅₆ and monolayer WSe₂, with two interfaces", "formula": "W12Zr30H8N25O59P13Se24", "method": "A stack is periodic, with one perfect trigonal prismatic sheet of 12 formula units between the two faces of a film of the insulator. The film was melted and quenched alone by the learned potential PET-MAD, with every mass set to 25 u, and four hydrogens on each face, which extra anions balance (two H₂O in an oxide). Restraints kept it within 21 Å, the anions apart, and each hydrogen on an anion near its face. That potential, with D3's dispersion, laid the sheet on the film and set the stack's height. Then r²SCAN+rVV10 relaxed its atoms for up to about eight steps at Γ, and r²SCAN at one other k-point lined up the sheet and the film's middle by the potentials at their atoms. The insulator's edges are medians over 6 cells of the glass alone, which PET-MAD quenched and r²SCAN relaxed. They are from PBE0 with 1/ε∞ of exact exchange, in one snapshot of PET-MAD's zero-point and 300 K vibrations. The sheet is cut from the 2H crystal, as r²SCAN+rVV10 relaxes that. Its edges are the free sheet's in HSE06, each moved as spin–orbit coupling moves r²SCAN's. The code is our DFT code, but for the crystal, the spin–orbit shifts and the glass's ε∞, which are VASP's. VASP is version 6.6.1, in our patched build r9 for the channel, and its unpatched build for the permittivity. Stacks and cells of the glass are tested by their structures, with limits of our own, and those that fail are left out of the means. A stack fails if its film flew apart in the melt, if its film is polarised, if it holds a molecule of N₂, or if it partly crystallised. A cell of the glass fails for either of the last two reasons, and also counts as partly crystallised if neighbouring cations' bond-order vectors q₆ overlap by over 0.5 on average. One with a bond between two anions is also run in r²SCAN on 2×2×2 k-points, and fails unless it has a gap of at least 0.5 eV there. Any that fail several tests are counted under only one. The method's own check against measurements was made without these tests. A film counts as polarised if its ions' formal charges, such as −2 for O, add up to a dipole of over 15 e Å, or if its potential varies by over 1 eV with depth. That potential is r²SCAN's at the atoms, less the bulk glass's, averaged over each of six layers 3 Å deep, and without the part that the two surfaces share in the median of this design's films. In 2 of the 6 cells of the glass that count, the conduction edge passes over a different number of empty levels in the snapshot than at rest, so its shift with the vibrations is partly a change of level. In 1 of the 6 stacks that count, a cation is bonded to only a few of the film's anions, all on one side, and so may be reduced.", "check_against_measurements": {"summary": "This method failed its check, against 20 barriers for holes by photoemission on MoS₂ and WS₂ of one or more layers. A change of insulator was 1.31 eV off (root mean square), where 0.5 was allowed and predicting no change gives 1.28. The values were 1.0 eV off, and the worst, one each of TiO₂ and ZnO, 2.5 eV. Three changes of channel on silica were 0.95 eV off, against 0.57. Six conduction edges by internal photoemission were from 0.4 eV too low to 1.4 eV too high. These figures are from before hydrogen was tethered to the anions in the melt. The channel's gap, which the barrier for electrons subtracts, is unchecked, as are the density, the permittivity and the bonds.", "properties": {}}, "caveats": ["A stack has a gap if r²SCAN gives it over 0.3 eV at its one k-point. The others are averaged in, and the mean is unsound if they are the majority.", "By our own rule, a cell is partly crystallised if its cations' strongest Bragg peak is over half a perfect crystal's. Glassy ones have 0.15 to 0.4 of it, and some lie between.", "The hybrid's gaps of these glasses can miss those of real films by about 2 eV either way. Silica's is 9.9 eV against a measured 8.9 (Afanas'ev and Stesmans, 2000).", "The quick quench leaves defects in some films, such as molecules of water, or silicon with under four anions."], "caution": "Some of these results are doubtful; see the notes after them.", "this_stack": {"electron_barrier_ev": 0.528, "hole_barrier_ev": 2.191, "r2scan_gap_at_one_k_point_ev": 2.223}, "mean_of_all_stacks": {"electron_barrier_ev": 0.935, "hole_barrier_ev": 1.784, "percent_with_a_gap": 83.333}, "stacks_in_the_mean": "6 of 16", "partly_crystallised": false, "strongest_bragg_peak_of_the_cations": 0.226, "closest_pair_across_without_hydrogen": {"atoms": "Se–O", "angstrom": 3.13}, "hydrogens_on_no_anion": 0, "oxygens_with_two_or_more_hydrogens": 0, "quench_ps": 14.7, "structure_from_learned_potential": {"lattice_angstrom": [[11.424, 0.0, 0.0], [-5.712, 9.894, 0.0], [0.0, 0.0, 23.794]], "sites_fractional": [["W", 0.1716, 0.6628, 0.062], ["Se", 0.8401, 0.331, 0.9927], ["Se", 0.8385, 0.3311, 0.1327], ["W", 0.3398, 0.998, 0.0623], ["Se", 0.0055, 0.6642, 0.9926], ["Se", 0.0058, 0.6637, 0.1322], ["W", 0.1724, 0.1637, 0.0637], ["Se", 0.8394, 0.8312, 0.9928], ["Se", 0.8395, 0.8309, 0.1324], ["W", 0.3388, 0.4971, 0.0634], ["Se", 0.0051, 0.1645, 0.994], ["Se", 0.0051, 0.164, 0.1334], ["W", 0.5064, 0.8315, 0.0621], ["Se", 0.1727, 0.4959, 0.9931], ["Se", 0.172, 0.4979, 0.1331], ["W", 0.5065, 0.3306, 0.0629], ["Se", 0.1725, 0.9969, 0.9935], ["Se", 0.173, 0.9966, 0.1328], ["W", 0.6728, 0.6639, 0.0625], ["Se", 0.3401, 0.3316, 0.9941], ["Se", 0.3396, 0.3305, 0.1332], ["W", 0.8386, 0.9975, 0.0631], ["Se", 0.5054, 0.6632, 0.9928], ["Se", 0.5059, 0.665, 0.132], ["W", 0.6723, 0.1642, 0.0627], ["Se", 0.3389, 0.8303, 0.9921], ["Se", 0.3382, 0.8293, 0.1311], ["W", 0.8389, 0.4973, 0.0623], ["Se", 0.5065, 0.1646, 0.9925], ["Se", 0.5057, 0.1639, 0.1326], ["W", 0.0059, 0.8307, 0.0627], ["Se", 0.6723, 0.4971, 0.9924], ["Se", 0.6729, 0.4976, 0.1324], ["W", 0.0058, 0.3312, 0.0633], ["Se", 0.6733, 0.9982, 0.9926], ["Se", 0.6714, 0.9973, 0.1327], ["P", 0.3244, 0.0401, 0.5094], ["Zr", 0.2546, 0.7701, 0.5576], ["N", 0.3259, 0.7025, 0.7204], ["Zr", 0.9595, 0.7724, 0.7953], ["O", 0.7012, 0.3162, 0.8395], ["O", 0.5547, 0.9844, 0.4114], ["Zr", 0.1996, 0.3107, 0.8143], ["P", 0.9334, 0.513, 0.5074], ["O", 0.0316, 0.0738, 0.4169], ["O", 0.2718, 0.1391, 0.4001], ["Zr", 0.7359, 0.6154, 0.5607], ["O", 0.3572, 0.4765, 0.6997], ["Zr", 0.3165, 0.8762, 0.7488], ["O", 0.4671, 0.6412, 0.4245], ["N", 0.3026, 0.613, 0.4969], ["O", 0.8477, 0.7415, 0.6233], ["Zr", 0.16, 0.4406, 0.5491], ["O", 0.7684, 0.982, 0.4142], ["N", 0.88, 0.6132, 0.509], ["O", 0.7222, 0.7275, 0.372], ["N", 0.2092, 0.458, 0.4023], ["O", 0.9859, 0.7501, 0.2778], ["Zr", 0.6914, 0.399, 0.6728], ["O", 0.0768, 0.2316, 0.7446], ["N", 0.7044, 0.7083, 0.4831], ["O", 0.7728, 0.0419, 0.745], ["O", 0.5723, 0.1959, 0.6286], ["N", 0.2716, 0.8917, 0.4798], ["Zr", 0.7364, 0.96, 0.5811], ["O", 0.0828, 0.5793, 0.5314], ["O", 0.9301, 0.2519, 0.396], ["O", 0.3812, 0.2751, 0.5872], ["O", 0.0176, 0.2823, 0.4918], ["N", 0.1814, 0.1714, 0.8797], ["N", 0.0791, 0.7371, 0.7432], ["O", 0.1276, 0.9582, 0.6125], ["P", 0.3435, 0.0178, 0.2965], ["O", 0.1983, 0.1634, 0.6759], ["O", 0.6194, 0.7298, 0.5875], ["O", 0.4084, 0.9617, 0.6695], ["Zr", 0.3534, 0.9037, 0.4042], ["O", 0.0441, 0.6332, 0.3512], ["O", 0.2726, 0.0977, 0.2806], ["O", 0.3595, 0.0933, 0.8503], ["O", 0.4095, 0.7611, 0.5856], ["Zr", 0.3637, 0.1117, 0.6458], ["N", 0.935, 0.4377, 0.4465], ["N", 0.6158, 0.9125, 0.5036], ["Zr", 0.8904, 0.1439, 0.319], ["P", 0.1456, 0.0595, 0.7265], ["N", 0.2164, 0.1382, 0.7827], ["Zr", 0.7837, 0.8896, 0.7078], ["Zr", 0.6066, 0.5651, 0.4202], ["O", 0.1077, 0.2616, 0.5945], ["O", 0.142, 0.2378, 0.3366], ["O", 0.901, 0.9691, 0.5226], ["O", 0.2711, 0.3401, 0.5089], ["O", 0.5226, 0.4763, 0.5187], ["Zr", 0.0173, 0.7911, 0.6613], ["Zr", 0.0568, 0.0633, 0.5758], ["O", 0.1492, 0.7336, 0.6295], ["Zr", 0.6105, 0.0692, 0.69], ["N", 0.9835, 0.8272, 0.3765], ["Zr", 0.6618, 0.2388, 0.55], ["Zr", 0.5734, 0.5536, 0.7503], ["P", 0.3915, 0.3885, 0.5516], ["O", 0.2995, 0.7087, 0.3963], ["O", 0.5041, 0.0515, 0.7656], ["O", 0.8681, 0.3801, 0.5443], ["Zr", 0.4371, 0.661, 0.655], ["O", 0.4574, 0.6353, 0.7984], ["O", 0.2337, 0.9912, 0.7117], ["Zr", 0.1714, 0.3424, 0.6736], ["N", 0.748, 0.1694, 0.472], ["O", 0.6062, 0.5122, 0.6708], ["O", 0.4133, 0.384, 0.4103], ["O", 0.4412, 0.0897, 0.3496], ["Zr", 0.9036, 0.2465, 0.7601], ["O", 0.2098, 0.0745, 0.5132], ["Zr", 0.0437, 0.4581, 0.3644], ["P", 0.0549, 0.7678, 0.3358], ["N", 0.4317, 0.9837, 0.2582], ["P", 0.9011, 0.282, 0.4572], ["Zr", 0.2, 0.2655, 0.4259], ["O", 0.5928, 0.7198, 0.7057], ["N", 0.216, 0.8894, 0.336], ["N", 0.8574, 0.5916, 0.8469], ["O", 0.4753, 0.2462, 0.71], ["O", 0.7442, 0.2574, 0.7145], ["N", 0.4698, 0.1616, 0.4866], ["O", 0.6788, 0.6905, 0.2486], ["O", 0.9016, 0.5478, 0.6671], ["Zr", 0.8287, 0.79, 0.2995], ["O", 0.6544, 0.4219, 0.4045], ["P", 0.217, 0.0743, 0.844], ["O", 0.684, 0.4195, 0.5818], ["Zr", 0.0727, 0.5677, 0.6968], ["O", 0.989, 0.3462, 0.2977], ["N", 0.9952, 0.9369, 0.727], ["O", 0.0693, 0.5459, 0.8828], ["P", 0.0547, 0.4594, 0.8334], ["P", 0.6721, 0.0103, 0.4508], ["N", 0.4358, 0.3834, 0.8102], ["O", 0.1074, 0.9216, 0.8456], ["O", 0.0069, 0.3649, 0.6923], ["O", 0.775, 0.7375, 0.7657], ["P", 0.3137, 0.5985, 0.4298], ["O", 0.3543, 0.0005, 0.5693], ["O", 0.7292, 0.1277, 0.5894], ["Zr", 0.4808, 0.2485, 0.4079], ["N", 0.9317, 0.9932, 0.2979], ["O", 0.6364, 0.9177, 0.6562], ["O", 0.3673, 0.4909, 0.5857], ["O", 0.7129, 0.084, 0.2928], ["O", 0.8976, 0.0041, 0.6331], ["P", 0.7985, 0.454, 0.8094], ["Zr", 0.1121, 0.0336, 0.3437], ["N", 0.6976, 0.4554, 0.7622], ["N", 0.9361, 0.4499, 0.7862], ["N", 0.0103, 0.3008, 0.8392], ["Zr", 0.5187, 0.7086, 0.5159], ["Zr", 0.5153, 0.2448, 0.7921], ["O", 0.1848, 0.5191, 0.6275], ["P", 0.3368, 0.6538, 0.7859], ["Zr", 0.8622, 0.8715, 0.4393], ["N", 0.3353, 0.7759, 0.8197], ["N", 0.198, 0.5073, 0.7962], ["H", 0.6091, 0.66, 0.2206], ["H", 0.3911, 0.932, 0.2221], ["H", 0.6195, 0.0506, 0.2798], ["H", 0.2027, 0.3028, 0.3099], ["H", 0.4761, 0.4352, 0.8472], ["H", 0.3404, 0.7823, 0.8621], ["H", 0.9249, 0.5918, 0.8757], ["H", 0.1691, 0.1649, 0.9217]]}, "structure_after_r2scan": {"lattice_angstrom": [[11.424, 0.0, 0.0], [-5.712, 9.894, 0.0], [0.0, 0.0, 23.794]], "sites_fractional": [["W", 0.1875, 0.6583, 0.0619], ["Se", 0.8556, 0.3268, 0.9922], ["Se", 0.8549, 0.3263, 0.1331], ["W", 0.3559, 0.9937, 0.0628], ["Se", 0.0212, 0.6602, 0.9925], ["Se", 0.0224, 0.6592, 0.133], ["W", 0.1885, 0.1596, 0.0634], ["Se", 0.8556, 0.8266, 0.9928], ["Se", 0.856, 0.8268, 0.1332], ["W", 0.3541, 0.4931, 0.0632], ["Se", 0.0208, 0.1597, 0.9933], ["Se", 0.0216, 0.1599, 0.1334], ["W", 0.5228, 0.8277, 0.0619], ["Se", 0.1886, 0.4917, 0.9922], ["Se", 0.1877, 0.4932, 0.1332], ["W", 0.5234, 0.3269, 0.0634], ["Se", 0.1885, 0.9919, 0.9934], ["Se", 0.1892, 0.9929, 0.1335], ["W", 0.6892, 0.6595, 0.0629], ["Se", 0.3576, 0.3285, 0.9941], ["Se", 0.3556, 0.3267, 0.1335], ["W", 0.8547, 0.993, 0.0631], ["Se", 0.5219, 0.6593, 0.9925], ["Se", 0.521, 0.6605, 0.1316], ["W", 0.6889, 0.16, 0.0626], ["Se", 0.3549, 0.8266, 0.9919], ["Se", 0.3545, 0.8246, 0.1313], ["W", 0.8551, 0.493, 0.0627], ["Se", 0.5224, 0.1606, 0.9924], ["Se", 0.5227, 0.1599, 0.1332], ["W", 0.0221, 0.8262, 0.0632], ["Se", 0.6886, 0.493, 0.9925], ["Se", 0.6895, 0.4936, 0.1335], ["W", 0.0217, 0.3268, 0.0629], ["Se", 0.6897, 0.9941, 0.9921], ["Se", 0.6879, 0.993, 0.1332], ["P", 0.3233, 0.0467, 0.5101], ["Zr", 0.2527, 0.7768, 0.5595], ["N", 0.3304, 0.7126, 0.7212], ["Zr", 0.9479, 0.7631, 0.7962], ["O", 0.6957, 0.3121, 0.8423], ["O", 0.5517, 0.001, 0.4132], ["Zr", 0.1965, 0.3043, 0.8136], ["P", 0.9325, 0.5187, 0.5133], ["O", 0.0267, 0.0834, 0.4163], ["O", 0.2662, 0.1462, 0.3997], ["Zr", 0.7331, 0.6201, 0.5622], ["O", 0.3567, 0.4751, 0.6981], ["Zr", 0.3254, 0.8914, 0.7537], ["O", 0.4624, 0.6458, 0.4233], ["N", 0.2986, 0.6203, 0.4954], ["O", 0.833, 0.7418, 0.6299], ["Zr", 0.1635, 0.4467, 0.5508], ["O", 0.766, 0.9983, 0.4097], ["N", 0.8901, 0.6272, 0.518], ["O", 0.7136, 0.7372, 0.3704], ["N", 0.2038, 0.4664, 0.4005], ["O", 0.983, 0.7617, 0.2788], ["Zr", 0.7012, 0.4044, 0.673], ["O", 0.0741, 0.2334, 0.743], ["N", 0.7046, 0.7085, 0.4812], ["O", 0.7741, 0.0393, 0.7381], ["O", 0.5716, 0.2047, 0.6296], ["N", 0.2699, 0.8989, 0.4802], ["Zr", 0.7337, 0.96, 0.579], ["O", 0.0809, 0.5779, 0.5376], ["O", 0.9265, 0.2628, 0.3999], ["O", 0.3809, 0.2822, 0.5873], ["O", 0.0172, 0.2922, 0.4946], ["N", 0.2006, 0.1712, 0.8796], ["N", 0.073, 0.7336, 0.7447], ["O", 0.1145, 0.9466, 0.6106], ["P", 0.3343, 0.0214, 0.2963], ["O", 0.1882, 0.1563, 0.6743], ["O", 0.6195, 0.7334, 0.5843], ["O", 0.4096, 0.9681, 0.6707], ["Zr", 0.3499, 0.912, 0.4041], ["O", 0.0373, 0.6413, 0.353], ["O", 0.2656, 0.1028, 0.2799], ["O", 0.3348, 0.0535, 0.8323], ["O", 0.4078, 0.7646, 0.5843], ["Zr", 0.3634, 0.1175, 0.6476], ["N", 0.9307, 0.4468, 0.451], ["N", 0.6177, 0.9128, 0.4999], ["Zr", 0.8778, 0.1425, 0.3255], ["P", 0.1326, 0.0494, 0.724], ["N", 0.1819, 0.1221, 0.783], ["Zr", 0.7777, 0.8769, 0.7037], ["Zr", 0.6022, 0.5711, 0.4176], ["O", 0.1114, 0.2662, 0.594], ["O", 0.1331, 0.2425, 0.336], ["O", 0.8988, 0.9715, 0.5208], ["O", 0.2704, 0.3446, 0.5076], ["O", 0.5221, 0.4795, 0.5163], ["Zr", 0.0096, 0.7787, 0.6613], ["Zr", 0.0549, 0.0625, 0.5755], ["O", 0.1542, 0.7347, 0.632], ["Zr", 0.6139, 0.068, 0.6835], ["N", 0.9755, 0.8335, 0.3779], ["Zr", 0.653, 0.2416, 0.5501], ["Zr", 0.5641, 0.5437, 0.7494], ["P", 0.3916, 0.393, 0.5498], ["O", 0.2996, 0.7189, 0.3951], ["O", 0.5162, 0.0545, 0.7647], ["O", 0.8604, 0.3805, 0.5471], ["Zr", 0.4329, 0.6655, 0.655], ["O", 0.442, 0.6198, 0.799], ["O", 0.2299, 0.9907, 0.7128], ["Zr", 0.1691, 0.3424, 0.6736], ["N", 0.7464, 0.1749, 0.4759], ["O", 0.6033, 0.505, 0.6714], ["O", 0.4081, 0.3904, 0.4091], ["O", 0.4348, 0.0954, 0.3483], ["Zr", 0.8992, 0.242, 0.7571], ["O", 0.209, 0.0807, 0.5146], ["Zr", 0.0336, 0.464, 0.366], ["P", 0.0476, 0.7751, 0.3376], ["N", 0.4183, 0.9814, 0.2583], ["P", 0.899, 0.2917, 0.4614], ["Zr", 0.195, 0.275, 0.4247], ["O", 0.585, 0.7122, 0.7063], ["N", 0.2077, 0.8979, 0.3377], ["N", 0.8515, 0.5856, 0.8486], ["O", 0.4668, 0.2427, 0.7121], ["O", 0.7428, 0.2557, 0.7128], ["N", 0.4672, 0.1692, 0.4864], ["O", 0.67, 0.6928, 0.2481], ["O", 0.906, 0.5512, 0.6673], ["Zr", 0.8208, 0.7949, 0.298], ["O", 0.6493, 0.4271, 0.4021], ["P", 0.2023, 0.0587, 0.8405], ["O", 0.6789, 0.4235, 0.5802], ["Zr", 0.083, 0.5709, 0.7024], ["O", 0.9733, 0.3456, 0.3019], ["N", 0.9853, 0.9237, 0.7225], ["O", 0.075, 0.5457, 0.8815], ["P", 0.0517, 0.4564, 0.8324], ["P", 0.6698, 0.0196, 0.4502], ["N", 0.4306, 0.3694, 0.8086], ["O", 0.0843, 0.9121, 0.8488], ["O", 0.0016, 0.365, 0.6901], ["O", 0.7663, 0.7284, 0.7652], ["P", 0.3096, 0.6061, 0.4286], ["O", 0.3557, 0.0088, 0.5699], ["O", 0.7114, 0.1197, 0.5921], ["Zr", 0.475, 0.2546, 0.4068], ["N", 0.9224, 0.9968, 0.3001], ["O", 0.628, 0.9062, 0.6533], ["O", 0.3721, 0.5013, 0.5821], ["O", 0.7032, 0.0861, 0.2968], ["O", 0.894, 0.0086, 0.6306], ["P", 0.7932, 0.4483, 0.8114], ["Zr", 0.1072, 0.0401, 0.3432], ["N", 0.6953, 0.449, 0.7626], ["N", 0.9278, 0.4409, 0.7879], ["N", 0.015, 0.3005, 0.839], ["Zr", 0.5134, 0.708, 0.5142], ["Zr", 0.5189, 0.238, 0.7916], ["O", 0.1924, 0.5226, 0.6305], ["P", 0.3316, 0.6533, 0.7854], ["Zr", 0.8539, 0.879, 0.4375], ["N", 0.3346, 0.7747, 0.8212], ["N", 0.1845, 0.5097, 0.7874], ["H", 0.5982, 0.6707, 0.2217], ["H", 0.373, 0.9241, 0.224], ["H", 0.6114, 0.0524, 0.2822], ["H", 0.186, 0.3076, 0.3075], ["H", 0.4653, 0.4146, 0.8473], ["H", 0.3165, 0.7666, 0.8631], ["H", 0.9201, 0.5875, 0.8773], ["H", 0.2092, 0.1723, 0.9216]]}, "definitions": "The barrier for holes is the channel's valence edge less the insulator's, and that for electrons is the insulator's conduction edge less the channel's. By our own rule, the glass's valence edge passes over one filled level for every 20 anions, which in oxides usually puts it 0.2 to 0.7 eV under the highest, and with nitrogen can put it further. Its conduction edge passes over up to as many empty levels that are spread over fewer than ten atoms.", "notes_on_the_results": {"caveats": ["The barriers rest on the dipoles of the film's faces, which the potential and the assumed amount of hydrogen set, and the standard errors leave that out. The potential feels no long-range field, and nothing keeps a film unpolarised. So a stack's barriers are for the film's middle, between faces whose own can differ by up to 1 eV in the stacks that count. An insulator that is grown on a sheet may meet it quite differently, and its screening of the sheet's gap isn't included."]}, "run_times": ["r²SCAN and HSE06 on the channel in our DFT code, 2 runs (3 to 12 atoms): 24 to 45 s each on 16 vCPUs (AMD EPYC, Intel Xeon).", "melt, quench and vibrations of the glass with PET-MAD, 6 runs (106 atoms): 2,125 to 3,042 s each on 4 vCPUs (AMD EPYC).", "r²SCAN relaxation of the glass in our DFT code, 6 runs (106 atoms): 198 to 1,381 s each on 16 vCPUs (AMD EPYC, Intel Xeon).", "levels of the glass in our DFT code, once with HSE06 and twice with dielectric-dependent PBE0, 6 runs (106 atoms): 187 to 373 s each on 16 vCPUs (AMD EPYC).", "melt and quench of the film with PET-MAD, 16 runs (135 atoms): 894 to 3,313 s each on 4 vCPUs (AMD EPYC, Intel Xeon).", "relaxation of the sheet on the film with PET-MAD and D3, 16 runs (171 atoms): 545 to 846 s each on 4 vCPUs (AMD EPYC).", "r²SCAN+rVV10 relaxation of the stack in our DFT code, 16 runs (171 atoms): 83 to 213 s each on 16 vCPUs (AMD EPYC, Intel Xeon)."]}